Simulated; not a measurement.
{"formula": "Ru2IrGa4", "space_group": "I4/mmm", "property": "relaxed structure and formation energy", "method": {"name": "r²SCAN", "program": "our DFT code", "known_error": "On alloys and other crystals with few anions or none in our tests, it missed measured formation enthalpies by 0.05 eV per atom and volumes by 1.5% on average. Its competing phases and elements may have used any of our builds. Put on one zero, their energies agreed within 0.13 meV per atom in nine of ten, but about one magnetic run in fifty ended in another state."}, "notes": ["A learned potential took the relaxation's first steps, and DFT finished it. No distortion of lower symmetry was looked for, except any that an order of spins or orbitals brings, so the crystal may be unstable against one.", "The values with spin–orbit coupling rest on a further run, with no atom moved. All the others leave it out. In our tests on six compounds, our DFT code and VASP differed by 0.01 eV per atom on average in the coupling's effect on the formation energy.", "The hull is built from a list of measured and predicted phases of these elements, in the same method. Most of those were relaxed by a learned potential and then loosely by DFT, which in a few left the potential's cell as it was.", "In our tests the cohesive energies of 22 transition metals missed by 0.4 eV per atom on average, and a compound carries its elements' errors in proportion.", "The states at the Fermi level are averaged over about 0.1 eV.", "The formation energy is relative to hcp Ru, fcc Ir and α-Ga.", "Our list of phases has no other structure of this formula, so none was compared."], "structure": {"cell": {"a": 5.906, "c": 6.006}, "sites": [["Ru", "4c", 0, 0.5, 0], ["Ir", "2a", 0, 0, 0], ["Ga", "8f", 0.25, 0.25, 0.25]], "relaxed_in": "r²SCAN", "before_relaxation": {"source": "a calculated one from the Alexandria database", "space_group": "I4/mmm", "cell": {"a": 5.966, "c": 6.076}, "sites": [["Ru", "4c", 0, 0.5, 0], ["Ir", "2a", 0, 0, 0], ["Ga", "8f", 0.25, 0.25, 0.25]]}}, "values": {"formation_energy_eV_per_atom": -0.397, "energy_above_hull_meV_per_atom": 54, "cohesive_energy_eV_per_atom": 4.84, "band_gap_eV": 0.0, "states_at_fermi_level_per_eV_per_atom": 0.2, "unenhanced_sommerfeld_coefficient_mJ_per_K2_per_mol_of_atoms": 0.48, "density_g_per_cm3": 10.67, "volume_Å3_per_atom": 14.97, "magnetic_order": "none", "formation_energy_with_spin_orbit_eV_per_atom": -0.386, "band_gap_with_spin_orbit_eV": 0.0, "states_at_fermi_level_with_spin_orbit_per_eV_per_atom": 0.21, "dimensions_of_bonding": 3, "is_polar": false, "nearest_neighbours_Å": {"Ir–Ga": 2.57, "Ru–Ga": 2.57}, "neighbours": {"Ru": "8 Ga at 2.57 Å, 2 Ir at 2.95 Å and 2 Ru at 3.00 Å [distorted cuboctahedron]", "Ir": "8 Ga at 2.57 Å and 4 Ru at 2.95 Å [distorted cuboctahedron]", "Ga": "4 Ru at 2.57 Å, 2 Ir at 2.57 Å and 6 Ga (4 at 2.95 and 2 at 3.00 Å)"}, "lowest_mixture_of_other_formulas": [{"formula": "RuIrGa2", "space_group": "Fm-3m", "share_of_atoms": 0.571, "formation_energy_eV_per_atom": -0.46, "structure_is_from": "the Materials Project"}, {"formula": "RuGa2", "space_group": "Fddd", "share_of_atoms": 0.429, "formation_energy_eV_per_atom": -0.439, "structure_is_from": "the Materials Project"}], "energy_above_that_mixture_meV_per_atom": 54}, "notes_on_the_results": {"notes": ["No lower state came from starting with parallel spins."]}, "run_times": {"relaxation_and_ground_state": ["The learned potential PET-MAD, first guess at the structure, which DFT may not use (7 atoms): 14 s on 4 vCPUs (AMD EPYC).", "Our DFT code, r²SCAN single point, 5 runs (7 atoms): from 6 s (7×7×7 k-mesh, light settings) to 11 s (864 k-points) on 4 vCPUs (AMD EPYC), summing to 43 s.", "Our DFT code, r²SCAN relaxation (7 atoms, 7×7×7 k-mesh, 5 steps): 11 s on 4 vCPUs (AMD EPYC).", "Our DFT code, r²SCAN single point with band energies (7 atoms, 8×8×8 k-mesh, bands at 197 k-points): 16 s on 4 vCPUs (AMD EPYC).", "Our DFT code, r²SCAN single point with density of states (7 atoms, 6×6×6 k-mesh, 12×12×12 k-mesh for the density of states): 14 s on 4 vCPUs (AMD EPYC).", "Our DFT code, r²SCAN+SOC single point with density of states (7 atoms, 6×6×6 k-mesh, 12×12×12 k-mesh for the density of states): 18 s on 16 vCPUs (AMD EPYC).", "Together these used 11 vCPU-minutes."]}}